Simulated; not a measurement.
{"formula": "Sr3GeO5", "space_group": "P-43m", "property": "Bader charges", "method": {"name": "r²SCAN, with Bader's analysis of the density", "program": "our DFT code", "known_error": "In our tests on over 100 crystals, our DFT code's and VASP's mean charges of an element differed by 0.01 e in the median, and by about 0.3 e at most, in perchlorates, where our DFT code's match a calculation with all the electrons."}, "notes": ["Sites are numbered by element in the order of the structure's list, and are given only where an element's atoms differ by 0.05 e or more.", "A Bader charge is not an oxidation state: in a salt it's usually smaller, and in an alloy it also counts how the atoms share the space.", "Our own script averages the atoms' charges, and gives any maximum of the density on a bond between two like atoms of a non-metal or metalloid to those atoms.", "The remaining notes are on the crystal's structure and ground state.", "The gap in r²SCAN is typically 20 to 30% too narrow, by our tests."], "caution": "The crystal's structure or ground state is in some doubt; see the notes after the results.", "values": {"mean_charges_e": {"Sr": 1.59, "Ge": 2.38, "O": -1.43}, "charges_of_unlike_sites_e": {"O1": -1.51, "O2": -1.41}, "mean_basin_volumes_Å3": {"Sr": 18.2, "Ge": 8.3, "O": 17.2}}, "structure": {"cell": {"a": 5.303}, "sites": [["Sr", "3c", 0, 0.5, 0.5], ["Ge", "1a", 0, 0, 0], ["O", "1b", 0.5, 0.5, 0.5], ["O", "4e", 0.1909, 0.1909, 0.1909]], "relaxed_in": "r²SCAN", "starting_structure": "a calculated one from the Open Quantum Materials Database"}, "ground_state": {"method": "r²SCAN", "program": "our DFT code", "energy_above_hull_meV_per_atom": 74, "magnetic_order": "none"}, "notes_on_the_results": {"notes": ["The remaining notes are on the crystal's structure and ground state.", "Another structure of this formula, one from the Materials Project in space group P4/ncc, lies 68 meV per atom below the crystal."]}, "run_times": {"this_property": ["Our DFT code, r²SCAN single point with Bader charges (9 atoms, 256 k-points): 9 s on 4 vCPUs (AMD EPYC)."]}}